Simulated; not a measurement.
{"formula": "Sb8Te9", "space_group": "R-3m", "property": "optical response and colour of a metal", "method": {"name": "r²SCAN+rVV10", "program": "dft", "known_error": "In our tests on 21 metals, its reflectance near 633 nm missed the measured one by 4 percentage points in the median, but by 19 to 28 in copper, TiN and AuAl₂, and in an earlier test by 38 in VN."}, "notes": ["The spectrum is that of independent particles, without local fields or spin–orbit coupling. The free electrons' damping isn't calculated, but taken as 0.1 eV. The transitions between bands are smeared by 0.1 eV, and their lifetimes, which would smooth peaks and dips, are left out.", "A reflectance is a flat surface's at normal incidence, and the colour is that of its mirror reflection in daylight. They and ε are means over polarisations. The film is free-standing and has that mean ε, and the sunlight is AM1.5G. The sphere is far smaller than the wavelength, and a value for a range is a mean over photon energy.", "Local fields would change ε most for light polarised perpendicular to its layers."], "caution": "Some of these results are doubtful; see the notes after them.", "structure": {"cell": {"a": 4.294, "c": 103.923}, "sites": [["Sb", "6c", 0, 0, 0.1179], ["Sb", "6c", 0, 0, 0.174], ["Sb", "6c", 0, 0, 0.3523], ["Sb", "6c", 0, 0, 0.4133], ["Te", "3a", 0, 0, 0], ["Te", "6c", 0, 0, 0.0637], ["Te", "6c", 0, 0, 0.2344], ["Te", "6c", 0, 0, 0.2981], ["Te", "6c", 0, 0, 0.4676]], "relaxed_in": "r²SCAN+rVV10", "starting_structure": "a measured one from the Crystallography Open Database"}, "values": {"unscreened_plasma_energy_of_free_electrons_eV": null, "polarisation_of_plasmon_and_onset": "none, as they are those of the mean ε", "lowest_plasmon_eV": null, "interband_onset_eV": null, "reflectance_percent": {"450 nm": 75, "550 nm": 71, "633 nm": 71, "650 nm": 70}, "permittivity_at_633_nm": {"ε1": -5.7, "ε2": 59}, "interband_ε2": {"0.5 eV": 18, "0.75 eV": 25, "1 eV": 34, "1.25 eV": 46, "1.5 eV": 59, "2 eV": 56, "3 eV": 14, "5 eV": 2.7}, "plasmonic_quality_−ε1/ε2_at_633_nm": 0.1, "colour_CIELAB": {"L*": 88, "a*": 1, "b*": -3, "C*": 3}, "sunlight_absorbed_by_an_opaque_piece_percent": 32, "daylight_through_a_10_nm_film_percent": 8, "width_of_hyperbolic_range_eV": 0.0, "absorption_of_a_small_sphere_in_water_um2_per_um3": {"400 to 700 nm": 6.9, "700 to 1350 nm": 1.7}, "mean_interband_ε2_from_800_to_2500_nm": 37}, "ground_state": {"method": "r²SCAN+rVV10", "program": "dft", "energy_above_hull_meV_per_atom": 3, "magnetic_order": "none"}, "notes_on_the_results": {"notes": ["In this method it is a semimetal, whose few free carriers depend on how the Fermi level is smeared. Their plasma energy comes out about 0.2 eV (0.2 across c and 0.1 along c), which is too rough to count as a value, and the plasmon gets none either.", "Up to 8 eV, the mean ε₂ of the transitions between bands has local peaks of 61 at 1.6 eV and 6.1 at 7.2 eV. It is already over 1 at 0.3 eV, the lowest energy that is looked at, so no onset is given.", "At 633 nm, depending on the polarisation, it reflects 70% across c and 72% along c, a contrast of 3 points by the unrounded values.", "The absorption of a small sphere of it in water has no strong, clear peak between 0.5 and 5 eV, but rises to 201 μm² per μm³ by 5 eV. The sphere's plasmon needs ε₁ near −3.5 and a small ε₂.", "From 6.00 eV to 6.84 eV, ε₁ is negative for one polarisation and positive for another, and that is the widest of several such stretches. But to count as hyperbolic it has to be larger in size than ε₂ in both, and no such range is 0.05 eV wide. Within that stretch it comes nearest at 6.24 eV, where ε is −0.63 + 3.5i across c and 0.47 + 2.6i along c.", "The remaining notes are on the crystal's structure and ground state.", "The ground state's bands, in r²SCAN+rVV10, touch or overlap only slightly, and that functional can close a real gap."]}, "run_times": {"this_property": ["r²SCAN+rVV10 single point with independent-particle optics (17 atoms, 64 k-points, 147 empty bands): 70 min on 16 vCPUs (AMD EPYC)."]}}